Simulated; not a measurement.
{"formula": "Na2HgGeBr6", "space_group": "R3", "property": "relaxed structure and formation energy", "method": {"name": "r²SCAN+rVV10", "program": "dft"}, "notes": ["A learned potential took the relaxation's first steps, and DFT finished it. No distortion of lower symmetry was looked for, except any that an order of spins or orbitals brings, so the crystal may be unstable against one.", "The values with spin–orbit coupling rest on a further run, with no atom moved. All the others leave it out.", "The hull is built from a list of measured and predicted phases of these elements, in the same method. Most of those were relaxed by a learned potential and then loosely by DFT, which in a few left the potential's cell as it was.", "A label such as Na1 counts that element's sites, in the structure's order.", "Our list of phases has no other structure of this formula, so none was compared.", "The gap of a halide in r²SCAN+rVV10 is typically 25 to 35% too narrow, by our tests."], "values": {"formation_energy_eV_per_atom": -1.017, "energy_above_hull_meV_per_atom": 54, "cohesive_energy_eV_per_atom": 2.61, "band_gap_eV": 2.32, "gap_is_direct": false, "least_direct_gap_eV": 2.4, "density_g_per_cm3": 4.42, "volume_Å3_per_atom": 30.02, "magnetic_order": "none", "formation_energy_with_spin_orbit_eV_per_atom": -1.015, "band_gap_with_spin_orbit_eV": 2.31, "least_direct_gap_with_spin_orbit_eV": 2.38, "dimensions_of_bonding": 3, "is_polar": true, "nearest_neighbours_Å": {"Hg–Br": 2.56, "Ge–Br": 2.57, "Na–Br": 2.89}, "neighbours": {"Na1": "6 Br (3 at 2.90 and 3 at 2.99 Å) [NaBr₆ octahedron, angles 84 to 100°]", "Na2": "6 Br (3 at 2.89 and 3 at 2.94 Å) [NaBr₆ octahedron, angles 85 to 97°]", "Hg": "3 Br at 2.56 Å [HgBr₃ trigonal plane]", "Ge": "6 Br (3 at 2.57 and 3 at 3.25 Å) [GeBr₃ trigonal pyramid]", "Br1": "1 Hg at 2.56 Å, 2 Na at 2.94 and 2.99 Å and 1 Ge at 3.25 Å", "Br2": "1 Ge at 2.57 Å and 2 Na at 2.89 and 2.90 Å"}, "lowest_mixture_of_other_formulas": [{"formula": "GeBr3", "space_group": "C2/m", "share_of_atoms": 0.4, "formation_energy_eV_per_atom": -0.631, "structure_is_by_analogy": true}, {"formula": "NaBr", "space_group": "Fm-3m", "share_of_atoms": 0.4, "formation_energy_eV_per_atom": -1.8, "structure_is_from": "the Materials Project"}, {"formula": "HgBr", "space_group": "I4/mmm", "share_of_atoms": 0.2, "formation_energy_eV_per_atom": -0.492, "structure_is_from": "the Materials Project"}], "energy_above_that_mixture_meV_per_atom": 54}, "structure": {"cell": {"a": 7.174, "c": 20.203}, "sites": [["Na", "3a", 0, 0, 0], ["Na", "3a", 0, 0, 0.483], ["Hg", "3a", 0, 0, 0.2443], ["Ge", "3a", 0, 0, 0.7952], ["Br", "9b", 0.0215, 0.3303, 0.5742], ["Br", "9b", 0.0281, 0.6846, 0.4008]], "relaxed_in": "r²SCAN+rVV10", "before_relaxation": {"source": "a calculated one from the Alexandria database", "space_group": "R3", "cell": {"a": 7.335, "c": 21.325}, "sites": [["Na", "3a", 0, 0, 0], ["Na", "3a", 0, 0, 0.4803], ["Hg", "3a", 0, 0, 0.2376], ["Ge", "3a", 0, 0, 0.7933], ["Br", "9b", 0.0223, 0.3383, 0.57], ["Br", "9b", 0.0303, 0.6823, 0.4015]]}}, "notes_on_the_results": {"notes": ["Through its 6 Br, Na1 shares a face with 1 Ge, and corners with 6 Na (Na–Br–Na 125 to 139°), 3 Hg and 3 Ge. Through its 6 Br, Na2 shares edges with 3 Ge, and corners with 6 Na (Na–Br–Na 125 to 139°) and 3 Hg. Through its 3 Br, Hg shares corners with 6 Na and 3 Ge. Through its 6 Br, Ge shares a face with 1 Na, edges with 3 Na, and corners with 3 Na and 3 Hg.", "The formation energy is relative to bcc Na, solid Hg, diamond Ge and solid Br₂.", "No moments survive from a start with parallel spins.", "The band gap is indirect, from the zone-boundary point k = (0, 0.5, 1) to a point near k = (0, 0, 0.68). The least direct gap lies at the zone-boundary point k = (0, 0, 1.5). Here k is in the reciprocal axes of the conventional cell."], "on_the_method": {"known_error": "On compounds with a large volume per atom in our tests, it missed measured formation enthalpies by 0.06 eV per atom and volumes by 1.7% on average. Its competing phases and elements may have used any of our builds. Put on one zero, their energies agreed within 0.13 meV per atom in nine of ten, but about one magnetic run in fifty ended in another state."}}, "run_times": {"relaxation_and_ground_state": ["The learned potential PET-MAD, first guess at the structure, which DFT may not use (10 atoms): 17 s on 4 vCPUs (Intel Xeon).", "r²SCAN+rVV10 single point, 3 runs (10 atoms): from 7 s (25 k-points) to 15 s (162 k-points) on 4 vCPUs (Intel Xeon), summing to 35 s.", "r²SCAN+rVV10 relaxation (10 atoms, 50 k-points, 7 steps): 9 s on 16 vCPUs (Intel Xeon).", "r²SCAN+rVV10 single point with band energies, 2 runs (10 atoms, 50 k-points): 10 s (bands at 16 k-points) and 16 s (bands at 38 k-points) on 4 vCPUs (Intel Xeon).", "r²SCAN+rVV10+SOC single point with band energies (10 atoms, 25 k-points, bands at 9 k-points): 6 s on 16 vCPUs (Intel Xeon).", "Together these used 9.2 vCPU-minutes."]}}